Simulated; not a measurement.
{"formula": "RhSb3", "space_group": "Im-3", "property": "relaxed structure and ground state", "method": {"name": "r²SCAN+rVV10", "program": "dft", "spin_orbit_shift_from": {"band gap": "r²SCAN+rVV10+SOC", "formation energy": "r²SCAN+rVV10+SOC"}, "in_general": "The crystal is relaxed with density functional theory in a plane-wave PAW code, using r²SCAN+rVV10, with spin. That is r²SCAN, a meta-GGA functional, with the nonlocal rVV10 term for dispersion forces. DFT starts from a learned potential's guess (PET-MAD or PET-OMat) where that lies near the starting structure, and from the starting structure too where the guess goes far. A few collinear magnetic orders are tried wherever a moment survives, and the relaxation keeps the starting symmetry unless such an order lowers it. All this is at 0 K, for perfectly ordered crystals, without zero-point energy, spin–orbit coupling or a Hubbard U."}, "values": {"volume_Å3_per_atom": 24.94, "density_g_per_cm3": 7.79, "formation_energy_eV_per_atom": -0.436, "cohesive_energy_eV_per_atom": 3.99, "band_gap_eV": 0.0, "formation_energy_with_spin_orbit_eV_per_atom": -0.431, "band_gap_with_spin_orbit_eV": 0.0, "magnetic_order": "none"}, "structure": {"cell": {"a": 9.276}, "sites": [["Rh", "8c", 0.25, 0.25, 0.25], ["Sb", "24g", 0, 0.1543, 0.3396]], "relaxed_in": "r²SCAN+rVV10", "starting_structure": "a measured one from the Crystallography Open Database", "before_relaxation": {"space_group": "Im-3", "cell": {"a": 9.232}, "sites": [["Rh", "8c", 0.25, 0.25, 0.25], ["Sb", "24g", 0, 0.1517, 0.342]]}}, "measured": ["Measured at an unlisted temperature: a = 9.232 Å (Acta Chemica Scandinavica A 28, 99, 1974; COD 9015265). The relaxed volume is 1.4% larger. In the measured cell, the relaxed fractional coordinates put every atom within 0.04 Å of its measured place."], "notes_on_the_results": {"notes": ["Relaxed RhSb₃: space group Im-3, 16 atoms in the primitive cell, 24.94 Å³ per atom, 7.79 g/cm³", "Neighbours: Rh has 6 Sb at 2.62 Å [octahedron, angles 85 to 95°]. Sb has 2 Rh at 2.62 Å and 2 Sb at 2.86 and 2.98 Å.", "Formation energy: −0.436 eV per atom, from fcc Rh (space group Fm-3m) and rhombohedral Sb (space group R-3m).", "Magnetism: no moments survive from a start with parallel spins.", "Band gap (r²SCAN+rVV10): none, or under 0.05 eV, as the valence and conduction bands touch or nearly do. The density of states at the Fermi level, averaged over about 0.1 eV, is under 0.02 per eV per atom.", "Band gap in r²SCAN+rVV10, with spin–orbit coupling: none, as the valence and conduction bands touch. Without it there is none, as they touch. The coupling hardly changes the density of states at the Fermi level.", "In r²SCAN+rVV10 the coupling raises the formation energy by 0.005 eV per atom, to −0.431."]}, "run_times": {"this_calculation": ["r²SCAN+rVV10 single point, 2 runs (16 atoms): 20 s (5×5×5 k-mesh, light settings) and 39 s (3×3×3 k-mesh, spin-polarised) on 4 vCPUs.", "r²SCAN+rVV10 single point, 2 runs (16 atoms): 12 s (6×6×6 k-mesh) and 17 s (5×5×5 k-mesh, spin-polarised, light settings) on 16 vCPUs (Intel Xeon).", "r²SCAN+rVV10 relaxation (16 atoms, 5×5×5 k-mesh, 5 steps): 42 s on 16 vCPUs (Intel Xeon).", "r²SCAN+rVV10 single point with band energies, 2 runs (16 atoms, 5×5×5 k-mesh): 16 s (bands at 35 k-points) and 31 s (bands at 133 k-points) on 16 vCPUs (Intel Xeon).", "r²SCAN+rVV10 single point with band energies (16 atoms, 5×5×5 k-mesh, bands at 2 k-points): 16 s on 4 vCPUs (AMD EPYC).", "r²SCAN+rVV10 single point with density of states (16 atoms, 4×4×4 k-mesh, 8×8×8 k-mesh for the density of states): 12 s on 16 vCPUs (AMD EPYC).", "r²SCAN+rVV10+SOC single point with density of states (16 atoms, 4×4×4 k-mesh, 8×8×8 k-mesh for the density of states): 3.1 min on 16 vCPUs (Intel Xeon).", "r²SCAN+rVV10+SOC single point with band energies (16 atoms, 4×4×4 k-mesh, bands at 9 k-points): 1.7 min on 16 vCPUs (Intel Xeon).", "Together these used 1.9 vCPU-hours."]}}